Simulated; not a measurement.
{"formula": "Bi12SiO20", "space_group": "I23", "property": "the thermal expansion, the Grüneisen parameter, and the volume and bulk modulus when warm", "method": {"name": "quasi-harmonic phonons, starting from the crystal as relaxed in r²SCAN", "program": "The DFT code; the learned potential PET-OMAD; the learned potential PET-MAD; the learned potential PET-OMat", "settings": {"functional": "r2SCAN", "axes": false}, "run_in": "r²SCAN", "in_general": "Phonons at a few wavevectors are calculated with the crystal pulled and pushed, after relaxing it in the chosen functional. Grüneisen's relation gives the expansion, at the volume of 0 K. Further anharmonicity and magnetic disorder are left out. For 50 simple crystals at 300 K, PBEsol and r²SCAN were typically 5–10% off measurement, and one time in ten a quarter off (Adachi, 2009; Corruccini and Gniewek, 1961; others). The DFT code gives the forces and stresses. Our own scripts take the compliance and the phonons by finite differences, and sum over the modes. Learned potentials, on structures that they relaxed, usually guide the choice of wavevectors and swelling.", "caveats": ["Here the full approximation takes each frequency as a straight line in the strain. In our test on seven cubic crystals, a fifth to a third of its rise over the first-order value came from that simplification."]}, "caution": "Some of these results are doubtful; see the notes after them.", "values": {"mean_linear_thermal_expansion_at_300_K_by_r²SCAN_in_10⁻⁶/K": null, "mean_linear_thermal_expansion_from_300_to_1000_K_by_r²SCAN_in_10⁻⁶/K": null, "mean_Grüneisen_parameter_at_300_K_by_r²SCAN": null, "thermal_pressure_coefficient_at_300_K_by_r²SCAN_in_MPa/K": null, "Reuss_bulk_modulus_at_300_K_by_r²SCAN_in_GPa": null, "heat_capacity_at_constant_pressure_at_300_K_by_r²SCAN_in_J/(K·mol_of_atoms)": null, "volume_at_300_K_with_vibrations_by_r²SCAN_in_Å³_per_atom": null, "mean_linear_thermal_expansion_at_300_K_in_the_full_quasi-harmonic_approximation_by_r²SCAN_in_10⁻⁶/K": null, "share_of_the_positive_part_of_the_expansion_at_300_K_that_modes_with_a_negative_Grüneisen_parameter_cancel_by_r²SCAN_in_%": null}, "structure": {"cell": {"a": 10.147}, "sites": [["Bi", "24f", 0.0162, 0.1759, 0.3178], ["Si", "2a", 0, 0, 0], ["O", "8c", 0.1972, 0.1972, 0.1972], ["O", "8c", 0.4061, 0.4061, 0.4061], ["O", "24f", 0.0136, 0.3667, 0.7503]], "relaxed_in": "r²SCAN", "starting_structure": "a measured one from the Crystallography Open Database"}, "notes_on_the_results": {"notes": ["Thermal expansion, quasi-harmonic to first order, in the DFT code with r²SCAN. The expansion isn't settled, since some modes change so steeply with strain that the approximation fails by 300 K, as it does near a soft mode or in a very anharmonic crystal. The mode most at fault lies at 19 cm⁻¹, with 94% of its kinetic energy on Bi, and has a Grüneisen parameter of 19.3. Taken at face value it gives a mean linear coefficient of 20.3 × 10⁻⁶/K. The numbers that follow may be far off, and aren't counted as results. The phonons are frozen waves at one special wavevector, in a supercell of 66 atoms, with the crystal pulled and pushed by up to 0.8%. The wavevectors were chosen by the learned potentials PET-OMAD and PET-MAD, which give 15.5 and 18.3 × 10⁻⁶/K for the mean coefficient, on structures that the potentials relaxed and DFT didn't.", "At 300 K the mean linear coefficient is 20.3 × 10⁻⁶/K. The mean coefficient is 16.5 at 100 K, 19.3 at 200 K, 20.8 at 400 K, 21.1 at 500 K and 21.3 at 700 K. By 1000 K its mean length has changed by over 1.7%, beyond which this first-order theory isn't trusted. At face value, and if the crystal stays solid, it gives 21.5 at 1000 K, 21.5 at 1300 K and an average of 21.2 from 300 to 1000 K, which isn't counted as a result. The modes and the stiffness are kept as at 0 K, so a real crystal's coefficient usually rises further when hot.", "At 300 K the coefficient is the mean Grüneisen parameter, 1.77, times the heat capacity, 2.15 J/(K cm³), over three times the bulk modulus, 62.5 GPa by Reuss's bound, all at the volume that zero-point motion gives at 0 K. The first two multiply to the thermal pressure coefficient, by which the pressure rises at fixed volume: 3.81 MPa/K. The full quasi-harmonic approximation, which lets the crystal soften as it swells, gives 55.5 × 10⁻⁶/K, which differs by over 15%, and so isn't counted as a result. In our test on alkali halides it was, in PBEsol, 30 to 60% above measurement, and in r²SCAN 10 to 25%, while the first-order value was within 10% in both. Here the full approximation takes each frequency as a straight line in the strain. In our test on seven cubic crystals, a fifth to a third of its rise over the first-order value came from that simplification.", "The lowest third of the modes, at 79 cm⁻¹ on average and with 86% of their kinetic energy on Bi, have a Grüneisen parameter of 3.17, and add 14.4 × 10⁻⁶/K to the mean coefficient. For the middle third (230 cm⁻¹, 78% on O) those are 1.11 and 4.6, and for the highest (537 cm⁻¹, 91% on O) 0.47 and 1.3. Each parameter may be off by 0.4 or more. Modes with a negative Grüneisen parameter cancel under 1% of what the rest adds.", "Zero-point motion changes the static crystal's volume by +0.59%, and warming to 300 K by a further +1.50%, which makes 16.16 Å³ per atom. That takes the bulk modulus from the static crystal's 64.3 GPa to 58.2. The heat capacity at 300 K is 20.6 J/(K·mol of atoms) at constant volume, and 21.3 at constant pressure.", "The calculated modes' frequencies follow, in cm⁻¹ at the volume of 0 K, with each one's Grüneisen parameter under an even pressure in brackets. At H: 3 × 19 (19), 3 × 43 (2.21), 2 × 50 (0.94), 3 × 57 (2.74), 3 × 67 (0.65), 3 × 85 (1.36), 2 × 92 (1.62), 96 (1.85), 3 × 101 (2.34), 3 × 105 (0.71), 112 (−0.01), 3 × 115 (1.44), 2 × 117 (1.09), 3 × 122 (2.14), 3 × 128 (1.91), 3 × 136 (0.88), 142 (0.95), 184 (−0.31), 3 × 192 (1.52), 3 × 204 (1.38), 2 × 219 (1.43), 3 × 270 (0.63), 3 × 283 (0.83), 2 × 307 (0.84), 3 × 318 (0.78), 3 × 342 (0.64), 352 (0.84), 2 × 364 (0.91), 3 × 376 (0.68), 396 (0.76), 3 × 446 (0.62), 3 × 463 (0.38), 3 × 481 (0.42), 2 × 497 (0.75), 3 × 551 (0.18), 3 × 555 (0.20), 3 × 610 (0.16), 2 × 612 (0.24), 652 (0.05), 780 (0.49), 3 × 835 (0.53).", "In DFT the crystal is stable at the wavevectors that were calculated, near the volume that zero-point motion gives it, and hasn't been tested elsewhere. It is stable throughout the zone in the learned potentials PET-OMAD, PET-MAD and PET-OMat, on structures that the potentials relaxed and DFT didn't. Left out are defects, melting and other changes of phase, and any anharmonicity beyond the modes' shift with strain."], "on_the_method": {"caveats": ["The full quasi-harmonic approximation, which lets the crystal soften as it swells and here, as a simplification, takes each frequency as a straight line in the strain, gives 55.5 × 10⁻⁶/K, which differs by over 15%, and so isn't counted as a result. In our test on alkali halides it was, in PBEsol, 30 to 60% above measurement, and in r²SCAN 10 to 25%, while the first-order value was within 10% in both."]}}, "run_times": {"this_calculation": ["The learned potential PET-OMAD, relaxation, and quasi-harmonic phonons in supercells (33-atom unit cell): 91 s on 16 vCPUs (AMD EPYC).", "The learned potential PET-MAD, relaxation, and quasi-harmonic phonons in supercells (33-atom unit cell): 2.3 min on 16 vCPUs (AMD EPYC).", "The learned potential PET-OMat, relaxation, and quasi-harmonic phonons in supercells (33-atom unit cell): 92 s on 16 vCPUs (AMD EPYC).", "r²SCAN single point, 22 runs (33 atoms, 4×4×4 k-mesh): 34 to 88 s each on 4 vCPUs (Intel Xeon), summing to 23 min.", "r²SCAN single point, 18 runs (66 atoms, 16 k-points): 43 s to 2.7 min each on 16 vCPUs, summing to 22 min.", "Together these used 8.8 vCPU-hours."]}}